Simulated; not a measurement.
{"material": "amorphous Si₆₆La₃₄ oxide", "nominal_atomic_percent": {"La": 12.01, "O": 64.66, "Si": 23.32}, "how_its_cells_were_made": "The learned potential PET-MAD-S 1.6 cooled 6 melts of about 100 atoms (starting temperature 3600 to 4100 K) at 79 to 89 K/ps, with its pressure corrected to DFT's, to 45% of their starting temperature, and then to 300 K in a few ps. VASP, in r²SCAN+rVV10 without spin, then relaxed each glass's atoms and volume at 0 K. Springs kept the hot anions from pairing. So fast a quench leaves more disorder than a real glass has, and the composition may really crystallise or unmix.", "cell": "Number 1 of 6. One cell's values scatter about the glass's.", "atoms_in_the_cell": {"La": 12, "O": 64, "Si": 23}, "structure": {"method": "A learned potential's quench, last relaxed in r²SCAN+rVV10 by our DFT code.", "cubic_cell_side_angstrom": 11.092, "positions_angstrom": {"La": [[6.3, 2.56, 4.02], [8.06, 5.59, 5.81], [4.82, 0.21, 7.25], [11.02, 11.0, 5.25], [3.79, 9.62, 11.03], [8.47, 8.94, 8.46], [9.82, 2.65, 3.11], [5.77, 6.85, 1.91], [2.61, 8.63, 5.89], [8.07, 9.12, 4.1], [1.06, 5.87, 3.38], [10.23, 10.01, 0.97]], "O": [[6.35, 0.08, 0.77], [1.72, 0.89, 3.22], [3.41, 5.54, 10.31], [8.81, 6.78, 3.81], [8.36, 10.04, 10.57], [6.4, 3.77, 6.15], [3.78, 2.95, 10.84], [4.5, 4.79, 1.75], [1.55, 9.97, 1.32], [4.23, 10.23, 5.12], [4.05, 4.53, 5.09], [9.03, 1.67, 5.13], [1.97, 7.71, 10.25], [1.17, 3.0, 1.74], [8.01, 9.2, 1.79], [8.55, 1.48, 7.82], [3.75, 10.33, 2.5], [7.81, 5.91, 1.49], [6.14, 5.23, 10.41], [2.41, 2.34, 8.59], [8.02, 7.02, 9.58], [1.65, 4.5, 6.4], [1.94, 3.39, 4.08], [7.35, 4.83, 8.2], [3.3, 6.86, 4.11], [10.64, 8.68, 9.8], [3.16, 2.31, 6.16], [3.74, 2.38, 2.35], [10.18, 4.91, 2.44], [6.62, 1.04, 5.97], [10.49, 1.31, 0.98], [8.89, 4.55, 10.18], [4.39, 6.84, 6.4], [10.27, 4.27, 5.43], [6.73, 7.94, 6.96], [4.75, 4.48, 8.26], [1.6, 9.59, 4.02], [5.96, 2.68, 1.15], [5.79, 8.89, 3.43], [9.96, 10.31, 3.38], [6.72, 10.92, 8.64], [1.75, 1.33, 10.88], [5.89, 0.45, 3.49], [1.6, 6.04, 1.24], [9.46, 7.25, 6.81], [4.32, 9.08, 7.68], [5.98, 6.13, 4.35], [5.95, 8.75, 0.16], [8.03, 1.73, 2.1], [7.72, 1.75, 10.43], [0.53, 2.23, 6.68], [3.74, 7.55, 0.92], [8.03, 4.25, 3.62], [0.87, 7.23, 7.9], [5.06, 7.01, 8.92], [0.13, 3.39, 10.45], [6.14, 2.35, 8.45], [3.93, 0.5, 9.66], [11.09, 6.01, 10.01], [0.68, 7.04, 5.32], [10.59, 4.3, 8.08], [2.11, 0.11, 6.97], [0.14, 9.21, 6.54], [8.72, 10.44, 6.21]], "Si": [[4.79, 5.54, 9.5], [4.96, 10.25, 3.67], [8.69, 5.53, 2.74], [0.12, 3.88, 6.65], [2.13, 10.39, 2.75], [10.44, 4.58, 9.69], [7.16, 9.74, 0.52], [8.19, 0.89, 6.29], [6.14, 3.81, 7.73], [7.64, 5.5, 9.73], [4.49, 6.13, 4.91], [2.65, 6.61, 0.21], [3.04, 1.79, 9.99], [4.48, 3.34, 1.17], [2.75, 3.73, 5.5], [7.34, 1.29, 8.92], [11.0, 7.61, 6.61], [0.55, 2.24, 0.39], [7.07, 1.54, 0.83], [1.99, 1.66, 7.18], [0.53, 7.46, 9.49], [5.24, 7.75, 7.49], [2.22, 2.38, 2.81]]}}, "density": {"method": "The volume that VASP's r²SCAN+rVV10 gave after the learned potential's quench.", "known_error": "It was 4% from the measured density (root mean square) in 45 oxide glasses and dense films.", "g_per_cm3": 4.06}, "thermal_conductivity": {"method": "Calculated by the harmonic theory of Allen and Feldman, in r²SCAN+rVV10 without spin, by our plane-wave PAW DFT code. That relaxed the cell's atoms again at its volume, to 0.003 eV/Å, and found its force constants by perturbation theory, at 500 eV and Γ. They were interpolated to 4×4×4 wavevectors, with the long-ranged forces of the Born charges. A mode's diffusivity sums its couplings to the others by the heat flux, and we gave that sum's delta function a Gaussian's standard deviation of 1.3 meV, which is four spacings of the lower half of the modes. The modes have Bose–Einstein statistics, and the structure is frozen at every temperature. Anharmonicity, the long free paths of sound waves, any electrons' heat and a film's interfaces are left out.", "known_error": "It usually reads low, and it failed its check on films. For about 55 bulk oxide glasses at room temperature, it gave a median 0.8 of the measured value, and 0.65 to 1.1 for eight in ten. About a quarter of those were measured as diffusivities, which we multiplied by our own heat capacities. For 19 oxide and nitride films the median was 0.8 too, but that range was 0.5 to 1.6, and it predicted the changes between one laboratory's films no better than assuming none. In–Zn and In–Ga–Zn oxides read 0.45 to 0.75, and no oxide of Hf or Zr could be checked. Other temperatures are nearly unchecked, and the cold values can be much lower still, as Si₃N₄'s was at 100 K.", "cautions": ["Some of these results are doubtful; see the notes after them."], "at_300_k_w_per_m_k": 0.677, "along_x_y_and_z_at_300_k_w_per_m_k": [0.717, 0.58, 0.735], "by_temperature_w_per_m_k": {"100 K": 0.373, "150 K": 0.492, "200 K": 0.574, "250 K": 0.633, "300 K": 0.677, "400 K": 0.739, "500 K": 0.779, "600 K": 0.804}, "notes_on_the_results": {"cautions": ["In this cell, some interpolated modes away from Γ are imaginary, and are left out."]}}, "dielectric_response": {"method": "Perturbation theory in r²SCAN+rVV10 by our DFT code, on a shifted 2×2×2 mesh, with the ions' part from the harmonic modes at Γ. One soft mode can dominate that part in a cell.", "known_error": "These weren't themselves checked against measurements. In 356 oxide cells both constants were a median 2% above those of a method in VASP, whose static constant erred by about 25% against measured oxides. That one was 1.6 to 1.8 times too high for five of nine films with much La or Zr, and only 0.4 to 0.6 of the four highest measured constants, those of Nb₂O₅, SrTa₂O₆, LaLuO₃ and a bismuth borate.", "electronic_dielectric_constant": 3.0, "static_dielectric_constant": 11.7, "mean_born_charges_e": {"La": 3.97, "O": -1.92, "Si": 3.28}}, "run_times": ["r²SCAN+rVV10 relaxation, perturbation theory with a field and Allen–Feldman sums in our DFT code (99 atoms): 424 s on 16 vCPUs (AMD EPYC)."]}